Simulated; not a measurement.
{"formula": "NaV4O10", "space_group": "P-1", "property": "relaxed structure and formation energy", "method": {"name": "r²SCAN+U (U = 1 eV on V)", "program": "dft", "known_error": "On oxides and halides with a U in our tests, it missed measured formation enthalpies by 0.03 eV per atom and volumes by 1% on average. Its competing phases and elements may have used any of our builds. Put on one zero, their energies agreed within 0.13 meV per atom in nine of ten, but about one magnetic run in fifty ended in another state."}, "notes": ["A learned potential took the relaxation's first steps, and DFT finished it. No distortion of lower symmetry was looked for, except any that an order of spins or orbitals brings, so the crystal may be unstable against one.", "The hull is built from a list of measured and predicted phases of these elements, in the same method. Most of those were relaxed by a learned potential and then loosely by DFT, which in a few left the potential's cell as it was.", "The energies of the metals with a U, and of O₂, F₂ and Cl₂, each have a shift that is fitted to measured formation enthalpies.", "A label such as V1 counts that element's sites, in the structure's order.", "The formation energy is relative to bcc Na, V's fitted energy and O₂'s fitted energy.", "In our tests on six oxides and oxyhalides of Ti or V with one d electron, the gap in r²SCAN with a U was 0.1 to 0.7 eV too narrow in three, but about 0.8 too wide in the three whose measured gaps are only 0.1 to 0.2 eV.", "r²SCAN+U can choose the wrong magnetic order, or give one to a crystal that really has none.", "A U can give moments to a compound with one d electron that really has none, as it does the metal SrVO₃, and VO₂, whose ions really pair.", "With a U, an order of the d orbitals can distort a crystal far more than it really does."], "caution": "Some of these results are doubtful; see the notes after them.", "structure": {"cell": {"a": 6.091, "b": 7.244, "c": 9.467, "alpha": 96.73, "beta": 97.4, "gamma": 107.37}, "sites": [["Na", "2i", 0.2013, 0.2491, 0.0007], ["V", "2i", 0.0068, 0.4016, 0.6656], ["V", "2i", 0.0077, 0.9036, 0.6695], ["V", "2i", 0.4172, 0.2557, 0.6628], ["V", "2i", 0.4204, 0.7553, 0.6658], ["O", "2i", 0.019, 0.9391, 0.8415], ["O", "2i", 0.0322, 0.4257, 0.8365], ["O", "2i", 0.0573, 0.1625, 0.6159], ["O", "2i", 0.057, 0.6523, 0.6245], ["O", "2i", 0.3078, 0.688, 0.3969], ["O", "2i", 0.3181, 0.1876, 0.3996], ["O", "2i", 0.333, 0.4764, 0.628], ["O", "2i", 0.3347, 0.9824, 0.6382], ["O", "2i", 0.4819, 0.309, 0.8343], ["O", "2i", 0.4973, 0.7901, 0.8362]], "relaxed_in": "r²SCAN+U (U = 1 eV on V)", "before_relaxation": {"source": "a calculated one from the Alexandria database", "space_group": "C2/m", "cell": {"a": 11.729, "b": 3.68, "c": 9.856, "beta": 108.63}, "sites": [["Na", "2a", 0, 0, 0], ["V", "4i", 0.3164, 0, 0.6751], ["V", "4i", 0.3924, 0, 0.3316], ["O", "4i", 0.1393, 0, 0.6396], ["O", "4i", 0.2245, 0, 0.3694], ["O", "4i", 0.3654, 0, 0.1596], ["O", "4i", 0.3877, 0, 0.8484], ["O", "4i", 0.4462, 0, 0.601]]}}, "values": {"formation_energy_eV_per_atom": -2.357, "energy_above_hull_meV_per_atom": 15, "band_gap_eV": 0.65, "gap_is_direct": false, "least_direct_gap_eV": 0.67, "density_g_per_cm3": 3.29, "volume_Å3_per_atom": 13.0, "magnetic_order": "ferromagnetic", "kind_of_order_is_decided_in_this_method": false, "net_moment_μB_per_formula_unit": 1.0, "dimensions_of_bonding": 3, "is_polar": false, "nearest_neighbours_Å": {"V–O": 1.59, "Na–O": 2.35}, "neighbours": {"Na": "5 O at 2.35 to 2.45 Å", "V1": "5 O (1 at 1.59 and 4 at 1.82 to 1.99 Å) [VO₅ square pyramid]", "V2": "6 O (1 at 1.61, 4 at 1.89 to 1.97 and 1 at 2.64 Å) [VO₅ square pyramid]", "V3 and V4": "6 O (5 at 1.59 to 2.08 and 1 at 2.44 to 2.50 Å) [VO₆ octahedron, uneven bonds, angles 74 to 107°]", "O1": "1 V at 1.61 Å and 2 Na at 2.41 and 2.42 Å", "O2, O9 and O10": "1 V at 1.59 Å and 1 Na at 2.35 to 2.45 Å", "O3": "4 V (3 at 1.87 to 2.06 and 1 at 2.64 Å)", "O4": "3 V (1 at 1.85, 1 at 1.94 and 1 at 2.08 Å)", "O5 and O6": "3 V (2 at 1.74 to 1.89 and 1 at 2.44 to 2.50 Å, the nearest two 140 to 143° apart)", "O7 and O8": "3 V at 1.87 to 1.99 Å"}, "shortest_distances_of_other_pairs_Å": {"V–V": 2.99, "Na–V": 3.6, "Na–Na": 3.71}, "lowest_mixture_of_other_formulas": [{"formula": "Na5V12O32", "space_group": "Cm", "share_of_atoms": 0.363, "formation_energy_eV_per_atom": -2.368, "structure_is_from": "the Materials Project"}, {"formula": "NaV3O8", "space_group": "P2_1/m", "share_of_atoms": 0.356, "formation_energy_eV_per_atom": -2.35, "structure_is_from": "the Materials Project"}, {"formula": "V6O13", "space_group": "C2/m", "share_of_atoms": 0.281, "formation_energy_eV_per_atom": -2.405, "structure_is_from": "the Materials Project"}], "energy_above_that_mixture_meV_per_atom": 15}, "notes_on_the_results": {"notes": ["The crystal's relaxation began in space group C2/m with 15 atoms in the primitive cell, and didn't keep that symmetry.", "Through its 5 O, Na shares an edge with 1 Na, and corners with 5 V. Through its 5 to 6 O, each V shares edges with 2 to 4 V, and corners with 1 to 2 Na and 3 to 5 V (V–O–V 106 to 149°).", "The strongest bonds, judged by their lengths, form a three-dimensional network, which would be layers without the V–O bonds of 2.44 Å or more.", "Another structure of this formula, one from the Materials Project in space group C2/m, lies 12 meV per atom above the crystal.", "The magnetic order is undecided, since the orders that were compared may have ended in different structures or states.", "Occupations of the d shells' natural orbitals, out of 1 for each spin, with U = 1 eV on V: V2, majority 0.86, 0.37, 0.30, 0.28, 0.26 and minority 0.33, 0.26, 0.25, 0.24, 0.10; V1, majority 0.39, 0.35, 0.34, 0.32, 0.23 and minority 0.39, 0.34, 0.32, 0.31, 0.20; V3, majority 0.39, 0.34, 0.33, 0.32, 0.23 and minority 0.39, 0.34, 0.32, 0.31, 0.22; V4, majority 0.40, 0.39, 0.33, 0.31, 0.30 and minority 0.38, 0.32, 0.30, 0.29, 0.20.", "The electrons with a U may settle in several states, and this is the lowest that a search found in this cell. The orbitals with a U have less symmetry than the starting structure, and the atoms were free to follow.", "The band gap is indirect, from the zone-boundary point k = (0, 0.5, 0) to a point near k = (0.38, −0.42, 0.26). Both edges of the gap belong to the majority spin. The least direct gap within one spin lies at the zone-boundary point k = (0.5, −0.5, 0). Here k is in the reciprocal axes of the conventional cell."]}, "run_times": {"relaxation_and_ground_state": ["The learned potential PET-OMat, first guess at the structure, which DFT may not use (15 atoms): 8 s on 4 vCPUs (AMD EPYC).", "r²SCAN+U single point, 5 runs (15 atoms): from 14 s (120 k-points, light settings) to 29 s (54 k-points, spin-polarised) on 4 vCPUs (Intel Xeon), summing to 1.9 min.", "r²SCAN+U single point, 42 runs (spin-polarised): from 4 s (15 atoms, 120 k-points, light settings) to 3.9 min (60 atoms, 192 k-points) on 16 vCPUs, summing to 23 min.", "r²SCAN+U search for the lowest filling of the orbitals, 4 runs (15 atoms, spin-polarised, light settings): from 25 s (25 k-points) to 3.2 min (16 k-points) on 4 vCPUs (Intel Xeon), summing to 8.4 min.", "r²SCAN+U search for the lowest filling of the orbitals, 3 runs (60 atoms, 4 k-points, spin-polarised, light settings): 26 to 39 s each on 16 vCPUs (Intel Xeon), summing to 1.7 min.", "r²SCAN+U relaxation, 12 runs (spin-polarised): from 11 s (30 atoms, 100 k-points, 2 steps) to 3.8 min (60 atoms, 30 k-points, 25 steps) on 16 vCPUs, summing to 11 min.", "r²SCAN+U single point (60 atoms, 32 k-points, spin-polarised, light settings): 3.1 min on 16 vCPUs (Intel Xeon).", "r²SCAN+U relaxation, 3 runs (spin-polarised): from 55 s (15 atoms, 198 k-points, 10 steps) to 1.7 min (60 atoms, 30 k-points, 2 steps) on 16 vCPUs (Intel Xeon), summing to 4.4 min.", "r²SCAN+U single point, 9 runs (spin-polarised): from 18 s (60 atoms, 12 k-points, light settings) to 2.6 min (60 atoms, 24 k-points, light settings) on 16 vCPUs (Intel Xeon), summing to 9.8 min.", "r²SCAN+U single point (15 atoms, 56 k-points, spin-polarised): 35 s on 4 vCPUs (Intel Xeon).", "r²SCAN+U single point with band energies, 2 runs (30 atoms, 112 k-points, spin-polarised): 48 s (bands at 59 k-points) and 3.0 min (bands at 216 k-points) on 16 vCPUs (Intel Xeon).", "Together these used 16 vCPU-hours."]}}